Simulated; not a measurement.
{"formula": "BaS2O7", "space_group": "P-1", "property": "point defect", "of": {"defect": "La on Ba's site", "site": ["Ba", "1h", 0.5, 0.5, 0.5]}, "method": {"name": "r²SCAN supercell at one k-point, searched from several starting structures in PBEsol, corrected for its size, and set against HSE06's band edges", "program": "VASP 6.6.1, with our DFT code for the band edges and the permittivity, and pydefect 0.10.1 for the correction"}, "notes": ["Charges from +1 to −1 were calculated, in a supercell of 60 atoms whose images lie 10.8 Å apart. There, at one mean-value k-point, away from Γ, VASP relaxed eleven defect structures with PBEsol, and then, with r²SCAN, the best at each charge that the defect held. A relaxation stops, often at its first step in the second functional, once it is predicted to gain under 4 meV more in the first or 8 meV in the second, and that gain is counted. One that runs out of steps may have up to 50 meV left. The size correction (after Kumagai and Oba) uses a static permittivity of 4.4 to 7.7 by axis. Of two sites it is on the one that is lowest at a charge of +1, by 0.39 eV in PBEsol. Its other charges were started only there, and on another site its levels may differ.", "Only the nearest neighbours are listed, so longer bonds may be left out.", "The remaining notes are on the crystal's structure and ground state.", "The gap in r²SCAN is typically 20 to 30% too narrow, by our tests."], "caution": "Some of these results are doubtful; see the notes after them.", "values": {"stable_charges": null, "transition_levels": null, "formation_energy_with_fermi_level_at_valence_band_top_eV": null, "formation_energy_with_fermi_level_in_mid_gap_eV": null}, "structure": {"cell": {"a": 5.202, "b": 8.038, "c": 10.257, "alpha": 99.65, "beta": 103.44, "gamma": 108.95}, "sites": [["Ba", "1a", 0, 0, 0], ["Ba", "1h", 0.5, 0.5, 0.5], ["S", "2i", -0.007, 0.6942, 0.2783], ["S", "2i", 0.1703, 0.6917, 0.7803], ["O", "2i", 0.0018, 0.8039, 0.18], ["O", "2i", 0.195, 0.2939, 0.6408], ["O", "2i", -0.1075, 0.7036, 0.7744], ["O", "2i", 0.1736, 0.5161, 0.8345], ["O", "2i", 0.2658, 0.6976, 0.3536], ["O", "2i", 0.2116, 0.6646, 0.6448], ["O", "2i", 0.3993, 0.8399, 0.8903]], "relaxed_in": "r²SCAN", "starting_structure": "a guess, made by putting other elements into another crystal's structure, and relaxing or resizing it with learned potentials"}, "ground_state": {"method": "r²SCAN", "program": "our DFT code", "energy_above_hull_meV_per_atom": 14, "magnetic_order": "none"}, "notes_on_the_results": {"notes": ["The band edges are HSE06's, by our DFT code, 7.0 eV apart. Aligned by the mean electrostatic potential, HSE06's valence-band top lies 0.87 eV below r²SCAN's, and its conduction-band bottom 0.26 eV above r²SCAN's, whose gap is 5.89 eV with the supercell's settings. Unless it is said below, a deep level stays put while those edges move, so its depth changes by that edge's shift.", "The defect's levels aren't settled, since at a charge of 0 and −1 the whole cell rearranged.", "The study goes on without counting those runs of the defect, so none of the numbers below is settled. That leaves no calculated state at a charge of −1, though one there may be stable. It may lie far lower, so any formation energy below may be far too high, and any charge beyond those that were calculated is a guess. As the Fermi level rises through the gap, the defect's charge goes from +1 to 0. (+1/0) lies 2.57 eV above the valence-band top and 4.46 eV below the conduction-band bottom: its electron traps itself on and around one S (one with 4 O neighbours). That comes from the closed shell's own orbital, counted from the band edge, which avoids the self-interaction that spreads such a carrier. This level moves with that edge, so HSE06's shift is no part of its depth. In our tests an electron that spreads this far over its neighbours came out up to 1 eV deeper than in HSE06, where that charge often wasn't stable.", "At a charge of +1, it has 8 O at 2.51 to 2.61 Å, where Ba had 8 O at 2.73 to 2.90 Å. At a charge of 0 the defect has the trapped electron. 28% of its orbital is on one S, with 67% in all on four O nearby. The S's 4 bonds to O, of 1.43 to 1.69 Å, lengthen by between 0.03 and 1.10 Å. At one O, the angle between its two bonds closes from 141° to 119°. A bond breaks between one O and one S, which part from 1.69 to 2.79 Å.", "Formation energy, not settled: 0.79 eV with the Fermi level in mid-gap (−1.78 eV at the valence-band top and 0.79 eV at the conduction-band bottom), under the conditions of growth that favour the defect most, with chemical potentials, counted from the elements at 0 K, of −10.77 eV for La and −8.37 eV for Ba, in equilibrium with elemental S, solid BaS₄O₁₃ from the Materials Project, solid BaSO₄ from the Materials Project and solid La₂S₆O₂₁ (structure by analogy). Where the energy is below zero, the defect would form until it had moved the Fermi level. These energies put the crystal 14 meV per atom above its competing phases of other formulas, which is within the functional's error, so it is taken as level with them, which narrows the chemical potentials' range or fixes them.", "At a charge of 0 the defect can capture a hole from the valence-band top, which frees 2.57 eV. Its luminescence isn't settled, since its levels aren't, so these numbers are only for information. The atoms then move, by 9.1 amu^½ Å in mass-weighted distance, and give 2.88 eV to phonons, which is more than that, so it gives off no light. Of that relaxation, 0.48 eV is the correction for the cell's size, mostly for the ions' polarisation beyond it. The motion and its forces are only those within the cell. By the forces that set off that motion, the phonons' mean energy is 44 meV, and so the Huang–Rhys factor is 66. The two states' parabolas cross 0.01 eV up, which is the classical barrier to capture without light. Any error in HSE06's gap passes into these energies.", "At a charge of 0 and −1 at least one starting structure didn't settle, or rearranged the whole cell, and is left out. Where La has a partly filled d or f shell, its levels are less sure, since r²SCAN misplaces such a shell.", "These further numbers aren't settled. States at a charge of 0 and −1 aren't counted, since the whole cell rearranged. If they are counted, then by r²SCAN's own states, at +1, 0 and −1, without the trapped one, (+1/−1) lies 3.22 eV below the conduction-band bottom, and the uncounted state at a charge of 0 misses being stable by 0.01 eV.", "The remaining notes are on the crystal's structure and ground state.", "The crystal's relaxation moved far from the starting structure."], "on_the_method": {"known_error": "Twenty donors' levels were 0.15 eV from measured ones on average, but the seven deeper than 0.1 eV were 0.4 off and the worst 1.4; formation energies were 0.5 eV off for Schottky and Frenkel pairs, nearly all in halides, and a like calculation of neutral oxygen vacancies was 0.8 eV off."}}, "run_times": {"this_property": ["Our DFT code, r²SCAN single point (20 atoms, 30 k-points): 9 s on 4 vCPUs (AMD EPYC).", "Our DFT code, HSE06 single point with band energies (20 atoms, 18 k-points, bands at 3 k-points): 2.8 min on 16 vCPUs (Intel Xeon).", "Our DFT code, r²SCAN single point with band energies (20 atoms, 64 k-points, bands at 4 k-points): 19 s on 16 vCPUs (Intel Xeon).", "Our DFT code, r²SCAN DFPT Γ-point phonons, permittivity and Born charges with their ground state (20 atoms, 30 k-points, further k-points of its own for the field's response): 65 s on 16 vCPUs (AMD EPYC).", "pydefect, finite-size charge corrections, 19 runs: 2 to 3 s each on 4 vCPUs, summing to 42 s.", "Its runs, timed or not, include those on the perfect crystal, and any on an element, but not those behind its hull of competing phases."]}}